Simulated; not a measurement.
{"formula": "Cs2Hg3I8", "space_group": "Cm", "property": "an insulator's gap by GW with its levels iterated, and r²SCAN's screening held", "method": {"name": "evGW₀, starting from the crystal as relaxed in r²SCAN+rVV10", "program": "VASP 6.6.1; our DFT code", "as_run": ["evGW₀, by VASP on top of our DFT code's G₀W₀, on the structure that r²SCAN+rVV10 relaxed in our DFT code, without spin–orbit coupling or phonons. The levels in G are iterated, while the orbitals and the screening stay r²SCAN's."], "by_quantity": ["band gap, least direct gap: evGW₀"], "in_general": "The quasiparticle levels are put back into the Green's function until they reproduce themselves, while the orbitals and the screening stay r²SCAN's. That suits s and p semiconductors, and fails where r²SCAN's bands are poor. Spin–orbit coupling and phonons are left out. On nine simple solids it missed measured gaps, with phonons' effect removed, by 0.1 eV on average and 0.4 at worst. Our DFT code calculates the first step and VASP the further cycles. Our own scripts extrapolate the first step in plane waves and k-points, add the cycles' change, and interpolate onto denser bands."}, "notes": ["evGW₀, by VASP on top of our DFT code's G₀W₀, on the structure that r²SCAN+rVV10 relaxed in our DFT code, without spin–orbit coupling or phonons. The levels in G are iterated, while the orbitals and the screening stay r²SCAN's."], "structure": {"cell": {"a": 7.37, "b": 21.858, "c": 7.665, "beta": 110.16}, "sites": [["Cs", "4b", 0, 0.1309, 0], ["Hg", "2a", 0.2257, 0, 0.5516], ["Hg", "4b", 0.3784, 0.1942, 0.6405], ["I", "2a", 0.3204, 0, 0.9272], ["I", "2a", 0.8759, 0, 0.2753], ["I", "4b", 0.0101, 0.3067, 1.0202], ["I", "4b", 0.4606, 0.3086, 0.4961], ["I", "4b", 0.4777, 0.0943, 0.4646]], "relaxed_in": "r²SCAN+rVV10", "starting_structure": "a calculated one from the Materials Project"}, "values": {"band_gap_by_evGW₀_in_eV": 3.53, "least_direct_gap_by_evGW₀_in_eV": 3.53}, "notes_on_the_results": {"notes": ["Band gap by evGW₀: 3.53 eV, direct, at Γ.", "Between the two edge states r²SCAN gives a gap of 2.06 eV, one step of GW from it gives 3.30 and evGW₀ gives 3.53.", "One step keeps only the share Z of the correction, 0.77 at the top and 0.80 at the bottom, and iterating the levels restores part of the rest.", "Convergence: the first step is our DFT code's, extrapolated in its k-mesh and basis, with a remainder that is fitted to higher cutoffs in small cells. What the cycles add to it is VASP's, on 3 k-points with the screening cut off at 100 eV. The numerical error is about ±0.08 eV, its largest part from the first step's extrapolations.", "Spin–orbit coupling narrows r²SCAN's gap by 0.27 eV, which isn't included."], "on_the_method": {"caveats": ["The numerical error is about ±0.08 eV, its largest part from the first step's extrapolations."], "uncertainty_of_the_calculation": {"band gap": "0.08 eV"}}}, "run_times": {"this_calculation": ["Our DFT code, G₀W₀@r²SCAN quasiparticle energies with their ground state, 2 runs (13 atoms): 41 s (1 k-point, 2,896 bands, 165 eV screening cutoff) and 50 s (6 k-points, 1,423 bands, 100 eV screening cutoff) on 16 vCPUs (AMD EPYC).", "Our DFT code, G₀W₀@r²SCAN quasiparticle energies with their ground state, 2 runs (13 atoms): 88 s (12 k-points, 1,423 bands, 100 eV screening cutoff) and 1.8 min (1 k-point, 5,625 bands, 260 eV screening cutoff) on 60 vCPUs (AMD EPYC).", "Our DFT code, G₀W₀@r²SCAN quasiparticle energies with their ground state, 2 runs (13 atoms, 1 k-point): 19 s (1,423 bands, 100 eV screening cutoff) and 68 s (1,523 bands, 105 eV screening cutoff) on 4 vCPUs (AMD EPYC).", "Our DFT code, r²SCAN+rVV10 single point with band energies, 2 runs (13 atoms, 20 k-points): 18 s (bands at 4 k-points) and 20 s (bands at 1 k-point) on 4 vCPUs.", "Our DFT code, r²SCAN single point (13 atoms, 20 k-points): 12 s on 4 vCPUs (AMD EPYC).", "Our DFT code, r²SCAN single point (13 atoms, 75 k-points): 31 s on 16 vCPUs (Intel Xeon).", "Our DFT code, r²SCAN single point with band energies (13 atoms, 20 k-points, bands at 53 k-points): 18 s on 16 vCPUs (AMD EPYC).", "Our DFT code, r²SCAN single point with band energies, 2 runs (13 atoms, 20 k-points): 16 s (bands at 1 k-point) and 22 s (bands at 5 k-points) on 4 vCPUs (AMD EPYC).", "Our DFT code, r²SCAN+SOC single point with band energies (13 atoms, 20 k-points, with a search for the band edges over many further k-points): 43 s on 16 vCPUs (AMD EPYC)."]}}